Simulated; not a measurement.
{"formula": "NdP3O9", "space_group": "C222_1", "property": "band gap", "method": {"name": "HSE06, without phonons or spin–orbit coupling", "program": "our DFT code"}, "notes": ["Real 4f levels can lie within the gap, and absorb light below it.", "Coordinates of k are in the reciprocal axes of the conventional cell.", "The remaining notes are on the crystal's structure and ground state.", "Nd is calculated as trivalent, with its 4f electrons held in the core, so their moment and levels are left out. Its PAW file is pslibrary's, regenerated with an added f projector that was set by agreement with VASP."], "caution": "The crystal's structure or ground state is in some doubt; see the notes after the results.", "values": {"band_gap_eV": 7.5, "gap_type": "direct", "valence_top_at": "Γ", "conduction_bottom_at": "Γ", "least_direct_gap_eV": 7.5}, "structure": {"cell": {"a": 8.556, "b": 11.214, "c": 7.319}, "sites": [["Nd", "4a", 0.1235, 0, 0], ["P", "4a", 0.7485, 0, 0], ["P", "8c", 0.01, 0.3254, 0.4535], ["O", "4b", 0, 0.3763, 0.25], ["O", "8c", 0.0202, 0.1957, 0.0404], ["O", "8c", 0.1384, 0.3911, 0.9564], ["O", "8c", 0.1531, 0.02, 0.6677], ["O", "8c", 0.1546, 0.3732, 0.5374]], "relaxed_in": "r²SCAN", "starting_structure": "a measured one from the Crystallography Open Database"}, "ground_state": {"method": "r²SCAN", "program": "our DFT code", "energy_above_hull_meV_per_atom": 0, "band_gap_eV": 6.31, "magnetic_order_without_4f_moments": "none"}, "notes_on_the_results": {"notes": ["The valence bands are as high at the zone-boundary point k = (0, 0, 0.5), to within 0.01 eV.", "The remaining notes are on the crystal's structure and ground state.", "Learned potentials relaxed some other structures of this formula and put them higher, and DFT didn't calculate them, so one may still be lower."], "on_the_method": {"known_error": "In our tests on 19 crystals other than halides to which it gave over 6 eV, HSE06 missed the measured gap, mostly an edge of absorption, by 0.65 eV on average, and was usually too narrow."}}, "run_times": {"this_property": ["Our DFT code, HSE06 single point with band energies (26 atoms, 3×3×3 k-mesh, bands at 6 k-points): 2.4 min on 16 vCPUs (AMD EPYC)."]}}